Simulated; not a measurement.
{"formula": "ScCo4B4", "space_group": "P4_2/nmc", "property": "plasma frequency and Fermi velocity", "method": {"name": "r²SCAN", "program": "The DFT code and BoltzTraP2 26.3.1", "known_error": "In our tests on 28 metals, its plasma frequencies missed the measured ones by 13% in the median and were mostly too high, most of all in the magnets Fe and FeSn, at 1.7 and 2.6 times the measured."}, "notes": ["BoltzTraP2 interpolated the bands from 6410 irreducible k-points. The sums over the Fermi surface are at 300 K, without spin–orbit coupling. The plasma frequency is Drude's, unscreened. All electrons are taken to have one mean free path λ, which isn't calculated. Correlations that make electrons heavier are left out.", "These are the figures of the magnetic order that is given, and can change much with that order.", "The remaining notes are on the crystal's structure and ground state.", "r²SCAN puts the magnetic metals Cr, Fe and Co too low in energy beside many of their compounds, so one that has been made can seem unstable, most of all where that element is among its competing phases.", "r²SCAN can give a metal moments that are too large, or that the real one lacks, and can choose the wrong order."], "caution": "The crystal's structure or ground state is in some doubt; see the notes after the results.", "values": {"plasma_frequency_eV": 1.97, "rms_fermi_velocity_1e5_m_per_s": 2.09, "resistivity_times_mean_free_path_1e-16_ohm_m2": 30.6, "lowest_plasma_frequency_eV": 0.99, "highest_plasma_frequency_eV": 2.31, "resistivity_times_mean_free_path_along_best_axis_1e-16_ohm_m2": 23.0, "resistivity_times_mean_free_path_along_worst_axis_1e-16_ohm_m2": 89.8}, "structure": {"origin_choice": 2, "cell": {"a": 4.929, "c": 6.775}, "sites": [["Sc", "2a", 0.75, 0.25, 0.75], ["Co", "8g", 0.25, 0.5039, 0.6127], ["B", "8g", 0.25, 0.0734, 0.9089]], "relaxed_in": "r²SCAN", "starting_structure": "a calculated one from the Alexandria database"}, "ground_state": {"method": "r²SCAN", "program": "dft", "energy_above_hull_meV_per_atom": 3, "magnetic_order": "antiferromagnetic"}, "notes_on_the_results": {"notes": ["The plasma frequency is 2.31 eV in the ab plane and 0.99 along c, with a root mean square of 1.97. On their own k-mesh, these sums have 0.31 states per eV and atom at the Fermi level.", "The resistivity times λ is 23.0 × 10⁻¹⁶ Ω m² in the ab plane and 89.8 along c, with a harmonic mean of 30.6.", "The remaining notes are on the crystal's structure and ground state.", "In its magnetic order, a distortion shifts atoms by up to 0.04 Å, which is averaged out in the structure that is given."]}, "run_times": {"this_property": ["r²SCAN single point with band energies, 49 runs (36 atoms, 245 k-points, spin-polarised): from 51 s (bands at 39 k-points) to 3.0 min (bands at 264 k-points) on 16 vCPUs (AMD EPYC), summing to 1.7 h.", "BoltzTraP2, band interpolation and Boltzmann transport, 5 runs (36 atoms): from 4 s (20 bands, 39 irreducible k-points) to 31 s (22 bands, 2,112 irreducible k-points) on 4 vCPUs (Intel Xeon), summing to 54 s.", "BoltzTraP2, band interpolation and Boltzmann transport (36 atoms, 22 bands, 6,410 irreducible k-points): 2.6 min on 32 vCPUs (Intel Xeon).", "Together these used 29 vCPU-hours."]}}